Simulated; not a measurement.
{"formula": "HfTa4Fe5", "space_group": "P4/mmm", "property": "orbital make-up of the electronic states", "method": {"name": "r²SCAN, with Löwdin's projections of the states", "program": "our DFT code", "known_error": "In our tests on 61 crystals, our DFT code and VASP agreed within 0.05 eV on a centre and 1 point on a share nine times in ten, but another choice of orbitals often changes a share by 10 to 60% of itself, and typically moves a centre by 0.1 eV, or by 0.3 for an early metal's d and 0.7 for a metal's p."}, "notes": ["Our DFT code projects the states on free atoms' orbitals, made orthogonal by Löwdin's method, and our own script averages over energy, so counts and shares are approximate.", "A shell's centre is the mean energy of the middle 80% of its filled states, over all its element's atoms, and its marks are the means around their 10% and 90% points. Its count includes its share of the bonds, so a formally empty shell has one too.", "Energies are from the Fermi level, and states are counted down to −12 eV, or −17 for Hf 5d and Ta 5d. A shell may have gaps between its marks, so its centre is a mean and needn't be a level. Weight in a distant band can pull a mark far out, and the centre too.", "Densities of states are of both spins, and are converged to about 5%, except beside narrow peaks and in dips. Those at the Fermi level are averaged over about 0.1 eV, so beside a steep edge they take in its tail.", "The rest of the states lies in shells that aren't named, such as most elements' outer s, or in no orbital, as between the atoms. Most metals' empty p shells aren't projected on, so their neighbours' counts and shares take in part of that weight.", "These states are calculated without spin–orbit coupling, which would split Hf 5d and Ta 5d.", "The remaining notes are on the crystal's structure and ground state.", "r²SCAN puts the magnetic metals Cr, Fe and Co too low in energy beside many of their compounds, so one that has been made can seem unstable, most of all where that element is among its competing phases.", "r²SCAN can give a metal moments that are too large, or that the real one lacks, and can choose the wrong order."], "structure": {"cell": {"a": 3.075, "c": 15.426}, "sites": [["Hf", "1a", 0, 0, 0], ["Ta", "2g", 0, 0, 0.2025], ["Ta", "2g", 0, 0, 0.4011], ["Fe", "1d", 0.5, 0.5, 0.5], ["Fe", "2h", 0.5, 0.5, 0.1086], ["Fe", "2h", 0.5, 0.5, 0.3031]], "relaxed_in": "r²SCAN", "starting_structure": "a calculated one from the Alexandria database"}, "values": {"filled_shells": {"Hf 5d": {"electrons_per_atom": 3.2, "centre_eV": -2.43, "lower_mark_eV": -4.4, "upper_mark_eV": -0.8}, "Ta 5d": {"electrons_per_atom": 4.0, "centre_eV": -2.81, "lower_mark_eV": -4.7, "upper_mark_eV": -0.9}, "Fe 3d": {"electrons_per_atom": 6.9, "centre_eV": -2.05, "lower_mark_eV": -3.8, "upper_mark_eV": -0.7}}, "states_at_the_fermi_level_per_eV_per_atom": 0.6, "mean_states_per_eV_per_atom_in_ranges_from_the_fermi_level": {"−1.5 to 0 eV": 1.09, "−0.3 to 0 eV": 0.68, "0 to 0.3 eV": 0.61, "0 to 1.5 eV": 0.69}, "shares_at_the_fermi_level_percent": {"Ta 5d": 38, "Fe 3d": 38, "Hf 5d": 7, "the rest": 17}, "states_at_the_fermi_level_per_eV_per_atom_of_its_element": {"Hf 5d": 0.41, "Ta 5d": 0.57, "Fe 3d": 0.45}}, "ground_state": {"method": "r²SCAN", "program": "our DFT code", "energy_above_hull_meV_per_atom": 71, "magnetic_order": "ferromagnetic"}, "notes_on_the_results": {"notes": ["Within 1.5 eV of the Fermi level the density of states, per eV and atom and averaged over about 0.1 eV, is highest (1.64) at −1.45 eV. Within 1.5 eV of the Fermi level it is lowest (0.57) at −0.05 eV."]}, "run_times": {"this_property": ["Our DFT code, r²SCAN single point with density of states (10 atoms, 432 k-points, 2,205-point k-mesh for the density of states, spin-polarised): 56 s on 16 vCPUs (AMD EPYC)."]}}